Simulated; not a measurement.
{"molecule": "SiH3(StBu)", "what": "The cross section and rate for the ionisation of (tert-butanethiolato)silane by electrons, with its polarisability, in the gas", "formula": "C4H12SSi", "ligands": {"StBu": "tert-butanethiolato"}, "about": "Each species is calculated as one molecule in vacuum, in its lowest form found. Molecules are chosen to fill series, and some have never been made.", "series": ["The ions of Si(StBu)X3, in the gas", "The ions of SiH3X, in the gas"], "method": {"structure": "The lowest form found of the neutral, a singlet, from starts that the learned potential OrbMol-v2 proposed. It was relaxed in ωB97X-D3(BJ), in PySCF.", "cross_section": "The binary-encounter-Bethe (BEB) model of Kim and Rudd (Phys. Rev. A 50, 3954), a formula with no fitted constant, on the binding and kinetic energies of Hartree–Fock orbitals from PySCF 2.15.1. Those are in def2-TZVP. The level with the largest share (96%) of the orbital that ωB97X-D3(BJ)'s ion lacks is moved to ωB97M-V's vertical ionisation energy, as is any that lies above that, and the others keep Hartree–Fock's energies, which are often too deep. The rates depend strongly on those levels, so they're rougher than the peak. It's the total over all the ions that a collision gives, but leaves out excitation followed by autoionisation. Orbitals of like energies are listed together. Atoms beyond Ne have that basis uncontracted, and SBKJC core potentials, after Huo and Kim (Chem. Phys. Lett. 319, 576). Ionisation from those cores is left out.", "on_G₀W₀'s_levels": "The same sum, on ωB97X-D3(BJ)'s orbitals in that basis, with their binding energies from PySCF's G₀W₀ (density-fitted, by analytic continuation), and with no level moved. Each estimates a band of the photoelectron spectrum, without spin–orbit coupling, though beyond about 20 eV a real band often breaks up into satellites. Levels that DFT puts deeper than 40 eV only keep DFT's energies, and are marked so. A level's make-up is Löwdin's, in the free atoms' orbitals.", "dipole_and_polarisability": "ωB97M-V without its VV10 term, in PySCF, with all electrons in x2c-TZVPPall and diffuse functions. The polarisability is the electronic part alone, from the dipole in small static fields."}, "checks_against_measurements": ["On 13 measured peak cross sections of main-group molecules (etchants, CO2 and halides of Si, Ga, Ge and Sn), BEB on Hartree–Fock's levels is off by a mean of 1.54 Å² (20.6%), and it misses the limits that were set beforehand (20% in values, 50% in their differences, and 85% of those with the right sign). Its mean signed error is -9.8%, and its largest is 3.71 Å². Its differences between related molecules are 38% off, and 10 of the 11 that are clearly not zero have the right sign. On those 13, BEB on G₀W₀'s levels is off by 22.7%, and misses the limits too. On 7 more (alcohols, oxides of nitrogen and C2H2), which are too few to judge, the two are off by 12.5% and 20.6%, or 16.1% and 19.5% with a rough value for SiMe4.", "The rates, and the cross sections away from the peak, aren't checked.", "On 240 measured photoelectron bands up to 20 eV, of 50 small closed-shell molecules with no metal (matched in order), G₀W₀ is off by a mean of 0.24 eV (1.6%) and at most 1.0 eV, which passes the limit of 3% that was set beforehand. On 58 measured first bands of closed shells, many with heavy atoms, G₀W₀ is off by a mean of 0.15 eV (1.3%) and at most 0.5 eV, which passes the limit of 3% that was set beforehand. Radicals' aren't checked.", "On 16 measured polarisabilities (of hydrides, halides, three metallocenes and OsO4), ωB97M-V is off by a mean of 0.31 Å³ (3.6%), which passes the limit of 6% that was set beforehand, as do its trends. It had no case like this one, so this counts as unchecked."], "vertical_ionisation_energy_eV": {"ωB97M-V": 8.91, "PBE0-D3(BJ)": 8.75, "r²SCAN-D4": 8.7, "B2GP-PLYP-D3(BJ)": 8.86, "CCSD(T)": 8.99}, "Hartree–Fock_orbitals_[binding_eV,kinetic_eV,electrons]": [[9.6, 20.9, 2, "moved to the ionisation energy"], [11.2, 22.7, 2], [12.1, 26.5, 2], [13.1, 25.2, 2], [13.2, 28.0, 2], [13.3, 20.8, 2], [13.6, 23.5, 2], [14.3, 28.1, 2], [15.1, 25.6, 4], [16.6, 25.7, 4], [16.9, 22.1, 2], [18.8, 17.8, 2], [20.6, 27.3, 2], [25.5, 16.7, 2], [25.7, 34.7, 4], [30.5, 31.5, 2], [305.9, 435.9, 8]], "BEB_cross_section_Å²": {"10 eV": 0.244, "12 eV": 0.783, "15 eV": 2.52, "20 eV": 6.69, "30 eV": 12.8, "50 eV": 17.5, "70 eV": 18.2, "100 eV": 17.4, "200 eV": 13.5, "500 eV": 7.71, "1000 eV": 4.62}, "its_peak": {"eV": 69, "Å²": 18.2}, "BEB_rate_coefficient_for_Maxwellian_electrons_m³_per_s": {"kT = 2 eV": {"value": 4.8e-16, "with_the_methods'_highest_and_lowest_ionisation_energies": [4.6e-16, 5.3e-16]}, "kT = 3 eV": {"value": 3.7e-15, "with_the_methods'_highest_and_lowest_ionisation_energies": [3.7e-15, 3.9e-15]}, "kT = 5 eV": {"value": 2.4e-14, "with_the_methods'_highest_and_lowest_ionisation_energies": [2.4e-14, 2.5e-14]}, "kT = 10 eV": {"value": 1.3e-13, "with_the_methods'_highest_and_lowest_ionisation_energies": [1.3e-13, 1.3e-13]}}, "on_G₀W₀'s_levels": {"G₀W₀_levels_[binding_eV,kinetic_eV,electrons,make-up]": [[9.1, 21.3, 2, "84% S 3p"], [10.7, 23.4, 2, "60% S 3p"], [11.5, 27.0, 2, "33% C 2p, 29% S 3p"], [12.4, 30.0, 4, "56% C 2p, 32% H 1s"], [12.6, 17.4, 2, "52% H 1s, 32% Si 3p"], [12.9, 22.0, 2, "41% H 1s, 27% C 2p"], [13.4, 28.6, 2, "55% C 2p, 42% H 1s"], [14.2, 25.7, 4, "56% C 2p, 34% H 1s"], [15.5, 26.2, 4, "65% C 2p, 26% H 1s"], [15.7, 22.2, 2, "51% C 2p, 24% H 1s"], [17.2, 21.7, 2, "32% H 1s, 23% C 2p"], [18.6, 24.5, 2, "30% H 1s, 21% Si 3s"], [21.9, 17.4, 2, "49% S 3s"], [22.6, 35.5, 4, "48% C 2s, 32% H 1s"], [26.0, 31.4, 2, "59% C 2s"], [279.9, 435.5, 8, "99% C 1s", "DFT's"]], "BEB_cross_section_Å²": {"10 eV": 0.182, "12 eV": 0.824, "15 eV": 3.12, "20 eV": 7.96, "30 eV": 14.7, "50 eV": 19.5, "70 eV": 20.2, "100 eV": 19.2, "200 eV": 14.7, "500 eV": 8.34, "1000 eV": 4.99}, "its_peak": {"eV": 67, "Å²": 20.2}, "BEB_rate_coefficient_for_Maxwellian_electrons_m³_per_s": {"kT = 2 eV": 5.3e-16, "kT = 3 eV": 4.3e-15, "kT = 5 eV": 2.8e-14, "kT = 10 eV": 1.5e-13}, "agreement": "Its first level, at 9.12 eV, is 2% above ωB97M-V's vertical ionisation energy. Its peak is 11% above that on Hartree–Fock's levels, and its rate at kT = 3 eV is 16% above theirs."}, "in_ωB97M-V": {"dipole_moment_D": 1.72, "mean_polarisability_Å³": 14.9}, "atoms_in_ωB97X-D3(BJ)_Å": "Si 0.000 0.000 0.000; H 0.179 -1.458 -0.208; H 1.247 0.566 0.577; H -1.102 0.237 0.969; C -0.978 3.179 -2.978; C -0.998 2.501 -1.603; C -2.420 2.495 -1.038; C -0.037 3.215 -0.651; S -0.449 0.767 -1.923; H -1.630 2.648 -3.689; H 0.041 3.198 -3.393; H -1.339 4.216 -2.888; H -2.464 1.979 -0.067; H -2.770 3.530 -0.890; H -3.113 1.988 -1.726; H 0.999 3.159 -1.017; H -0.069 2.783 0.362; H -0.321 4.277 -0.563", "run_times": ["ωB97X-D3(BJ) relaxations of a neutral species, with its vibrations, and its single points in four functionals and with spin–orbit coupling, and its ions at that structure, its Hartree–Fock orbitals and its dipole in small fields, in PySCF (18 atoms): 363 s on 8 vCPUs (Intel Xeon).", "ωB97X-D3(BJ) single points of a neutral and its cation, with the neutral's Hartree–Fock orbitals and G0W0 levels, in PySCF (18 atoms): 92 s on 4 vCPUs (Intel Xeon)."]}